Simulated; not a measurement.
{"formula": "Tl3SrMn2Cl9", "space_group": "P-3m1", "property": "effective masses", "method": {"name": "r²SCAN+U+rVV10 without spin–orbit coupling or phonons, as the bare bands' conductivity masses, averaged over each edge's carriers at 300 K", "program": "The DFT code and BoltzTraP2 26.3.1"}, "notes": ["A carrier's mass is the harmonic mean over directions.", "The distance to the next band is the least at one k-point, among the states within 0.1 eV of the edge.", "Spin–orbit coupling on its heavy atoms can change the masses markedly.", "Spin–orbit coupling splits a degenerate valence top, and can make the holes' density-of-states mass lighter.", "The moments are held in their order, which a real crystal may have lost at 300 K. Another order, even of nearly the same energy, can halve or double a heavy mass.", "Values are capped at 50 mₑ. A heavier mass is only rough, and the interpolation's noise can make it far too light.", "These masses can depend strongly on the U, and with the same U two codes differed by a quarter in one of our tests. Real carriers in such a crystal may hop as small polarons, which are left out.", "The remaining notes are on the crystal's structure and ground state.", "In our tests on five chlorides and bromides, the gap in r²SCAN with a U was up to 1.5 eV too narrow.", "With spin–orbit coupling a gap in r²SCAN+U+rVV10 is usually too narrow, so it needn't be nearer the real one than the gap without.", "r²SCAN+U+rVV10 can choose the wrong magnetic order, or give one to a crystal that really has none."], "caution": "Some of these results are doubtful; see the notes after them.", "structure": {"cell": {"a": 7.192, "c": 9.427}, "sites": [["Tl", "1a", 0, 0, 0], ["Tl", "2d", "1/3", "2/3", 0.2671], ["Sr", "1b", 0, 0, 0.5], ["Mn", "2d", "1/3", "2/3", 0.8393], ["Cl", "3e", 0.5, 0, 0], ["Cl", "6i", 0.1688, 0.8312, 0.6971]], "relaxed_in": "r²SCAN+U+rVV10 (U = 1.7 eV on Mn)", "starting_structure": "a calculated one from the Alexandria database"}, "values": {"electron_mass_mₑ": 0.55, "electron_masses_by_direction_mₑ": {"in the ab plane": 0.55, "along c": 0.54}, "electron_density_of_states_mass_mₑ": 1.1, "effective_density_of_conduction_states_at_300_K_per_cm3": 3e+19, "conduction_bottom_at": "L", "distance_to_the_next_conduction_band_of_its_spin_eV": 0.28, "hole_mass_mₑ": 8.1, "hole_masses_by_direction_mₑ": {"in the ab plane": 5.6, "along c": "over 50"}, "hole_density_of_states_mass_mₑ": 17, "effective_density_of_valence_states_at_300_K_per_cm3": 1.7e+21, "valence_top_at": "A", "distance_to_the_next_valence_band_of_its_spin_eV": 0.0}, "ground_state": {"method": "r²SCAN+U+rVV10", "program": "dft", "energy_above_hull_meV_per_atom": 58, "magnetic_order": "antiferromagnetic"}, "notes_on_the_results": {"notes": ["Holes, whose edge lies at A: 5.58 mₑ in the ab plane and 100 along c, with a harmonic mean of 8.14. Their density-of-states mass, with all bands and valleys, is 16.5 mₑ. Two bands of one spin meet at the edge, to within 5 meV."], "on_the_method": {"known_error": "We have no test on magnets or on bands as narrow as its holes', whose masses depend strongly on the functional and the U, and whose real carriers often hop as small polarons."}}, "run_times": {"this_property": ["r²SCAN+U+rVV10 single point with band energies, 5 runs (15 atoms, 108 k-points, spin-polarised): from 36 s (bands at 24 k-points) to 2.8 min (bands at 320 k-points) on 16 vCPUs (Intel Xeon), summing to 9.1 min.", "BoltzTraP2, band interpolation and Boltzmann transport (15 atoms, 8 bands, 386 irreducible k-points): 4 s on 4 vCPUs (Intel Xeon).", "Together these used 2.4 vCPU-hours."]}}